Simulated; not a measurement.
{"formula": "Ba2NiF6", "space_group": "Cmce", "property": "refractive index and optical absorption", "method": {"name": "r²SCAN+U by independent particles, moved to HSE06's gap, without excitons, local fields, phonons or spin–orbit coupling", "program": "dft", "known_error": "We have no test on magnets, and in our tests on 54 other crystals with direct gaps over 1.2 eV, it missed the refractive index measured below the gap by 3% on average."}, "notes": ["In a magnet one shift for all transitions is crude, and those within an ion's own shell, which colour many such crystals, are missing.", "The onsets share the error of HSE06's gap. In our tests on 44 magnetic insulators of 3d metals, HSE06 missed the measured gap, mostly an edge of absorption, by 0.7 eV on average, and was usually too wide.", "The remaining notes are on the crystal's structure and ground state.", "In our tests on five chlorides and bromides, the gap in r²SCAN with a U was up to 1.5 eV too narrow. We have tested no fluoride, whose gap may be several eV too narrow.", "r²SCAN+U can choose the wrong magnetic order, or give one to a crystal that really has none."], "caution": "The crystal's structure or ground state is in some doubt; see the notes after the results.", "structure": {"cell": {"a": 17.427, "b": 6.036, "c": 6.033}, "sites": [["Ba", "8d", 0.3405, 0, 0], ["Ni", "4a", 0, 0, 0], ["F", "8e", 0.25, 0.2463, 0.25], ["F", "16g", 0.0765, 0.1644, 0.8353]], "relaxed_in": "r²SCAN+U (U = 2.4 eV on Ni)", "starting_structure": "a calculated one from the Open Quantum Materials Database"}, "values": {"refractive_index_at_long_wavelengths": 1.51, "electronic_permittivity": 2.28, "refractive_index_at_589_nm": 1.52, "refractive_index_at_589_nm_by_polarisation": {"along a": 1.53, "along b": 1.52, "along c": 1.52}, "birefringence_at_long_wavelengths": 0.008, "birefringence_at_589_nm": 0.008, "abbe_number": 74, "onset_of_direct_absorption_at_1_per_μm_eV": 4.85, "onset_above_band_gap_eV": 0.17, "onset_of_direct_absorption_at_10_per_μm_eV": 8.01, "direct_absorption_at_589_nm_per_μm": 0, "efficiency_of_an_ideal_solar_cell_0.5_μm_thick_by_direct_absorption_percent": 0.0}, "ground_state": {"method": "r²SCAN+U", "program": "dft", "energy_above_hull_meV_per_atom": 113, "magnetic_order": "ferromagnetic", "kind_of_order_is_decided_in_this_method": false}, "notes_on_the_results": {"notes": ["Every transition is moved up by 1.06 eV, which makes the least direct gap 4.81 eV, as in HSE06. The band gap in HSE06 is 4.68 eV, and without a phonon or the flip of a spin nothing is absorbed between the two.", "The transition across r²SCAN+U's least direct gap, at Γ, is forbidden or nearly so: its Kane energy 2|p|²/m is under 0.01 eV. The first transition at that point whose mean Kane energy is 1 eV or more lies 3.00 eV higher.", "Some polarisation reaches 1 per μm at 4.84 eV, and each has done so by 5.85 eV. But they don't all reach it at once until 6.12 eV. By axis, it is first reached at 5.85 eV along a, 4.84 eV along b and 4.84 eV along c.", "Up to 12 eV, the mean ε₂, smoothed by 0.1 eV, has peaks of 0.23 at 6.4 eV and 1.3 at 9.3 eV.", "The remaining notes are on the crystal's structure and ground state.", "The crystal lies 113 meV per atom above another structure of this formula, one from our own calculations in space group P-3m1.", "Another structure of this formula, one from the Materials Project in space group I4/mmm, lies 107 meV per atom below the crystal.", "The magnetic order is undecided, since the lowest states are too close to rank with confidence."]}, "run_times": {"this_property": ["HSE06 single point with band energies (18 atoms, 3×3×3 k-mesh, bands at 5 k-points, spin-polarised): 30 s on 16 vCPUs (AMD EPYC).", "r²SCAN+U single point with independent-particle optics (18 atoms, 144 k-points, 72-point k-mesh for the optics, 176 bands, k·p interpolation between the k-points, spin-polarised): 60 s on 16 vCPUs (AMD EPYC).", "r²SCAN+U single point with independent-particle optics (18 atoms, 144 k-points, 1 k-point for the optics, 65 empty bands, spin-polarised): 37 s on 16 vCPUs (AMD EPYC).", "Together these used 34 vCPU-minutes."]}}